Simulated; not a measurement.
{"formula": "LaPt3Ge", "space_group": "I4mm", "property": "optical response and colour of a metal", "method": {"name": "r²SCAN", "program": "dft", "known_error": "In our tests on 21 metals, its reflectance near 633 nm missed the measured one by 4 percentage points in the median, but by 19 to 28 in copper, TiN and AuAl₂, and in an earlier test by 38 in VN."}, "notes": ["The spectrum is that of independent particles, without local fields or spin–orbit coupling. The free electrons' damping isn't calculated, but taken as 0.1 eV. The transitions between bands are smeared by 0.1 eV, and their lifetimes, which would smooth peaks and dips, are left out.", "A reflectance is a flat surface's at normal incidence, and the colour is that of its mirror reflection in daylight. They and ε are means over polarisations. The film is free-standing and has that mean ε, and the sunlight is AM1.5G. The sphere is far smaller than the wavelength, and a value for a range is a mean over photon energy. The dip is the lowest clear local minimum from 390 to 750 nm, and its place is only rough.", "r²SCAN misplaces the f levels of La, so the transitions from or to them are unreliable.", "The lowest plasmon is taken as the first energy at which ε₁ rises through zero with an ε₂ under 2, or under 5 if that zero is sharp. The strongest peak of energy loss can lie far higher. Over 8 eV ε₁ often grazes zero, so the plasmon can be many eV wide, and another zero could have counted. Its energy hasn't been tested against measurement."], "structure": {"cell": {"a": 4.139, "c": 11.222}, "sites": [["La", "2a", 0, 0, 0], ["Pt", "2a", 0, 0, 0.419], ["Pt", "4b", 0, 0.5, 0.2531], ["Ge", "2a", 0, 0, 0.6326]], "relaxed_in": "r²SCAN", "starting_structure": "a calculated one from the Alexandria database"}, "values": {"unscreened_plasma_energy_of_free_electrons_eV": 3.66, "least_unscreened_plasma_energy_over_polarisations_eV": 3.3, "polarisation_of_plasmon_and_onset": "along c", "lowest_plasmon_eV": 13.66, "interband_onset_eV": null, "reflectance_percent": {"450 nm": 46, "550 nm": 55, "633 nm": 49, "650 nm": 48}, "permittivity_at_633_nm": {"ε1": 3.9, "ε2": 18}, "dip_in_reflectance": {"wavelength_nm": 650, "reflectance_percent": 48}, "interband_ε2": {"0.5 eV": 46, "0.75 eV": 41, "1 eV": 38, "1.25 eV": 37, "1.5 eV": 27, "2 eV": 19, "3 eV": 14, "5 eV": 7.3}, "colour_CIELAB": {"L*": 78, "a*": -6, "b*": 6, "C*": 8}, "sunlight_absorbed_by_an_opaque_piece_percent": 43, "daylight_through_a_10_nm_film_percent": 23, "width_of_hyperbolic_range_eV": 0.0, "absorption_of_a_small_sphere_in_water_um2_per_um3": {"400 to 700 nm": 15, "700 to 1350 nm": 5.4}, "mean_interband_ε2_from_800_to_2500_nm": 37}, "ground_state": {"method": "r²SCAN", "program": "dft", "energy_above_hull_meV_per_atom": 16, "magnetic_order": "none"}, "notes_on_the_results": {"notes": ["The free electrons' plasma energy is 3.66 eV (3.3 across c and 4.3 along c). The plasmon is given for light polarised along c, where the crystal conducts best. That polarisation's ε₁ first rises through zero at 1.62 eV, but with an ε₂ of 13 that is too damped to count as a plasmon. The lowest zero that is sharp, or has little loss, is the plasmon at 13.66 eV.", "For light polarised along c, the ε₂ of the transitions between bands is already over 1 at 0.3 eV, the lowest energy that is looked at, so no onset is given. A clear window, in which it stays under 1 just above the plasmon, is looked for only where the plasmon lies under 5 eV.", "At 633 nm, by axis, ε is 3.1 + 21i across c and 5.4 + 13i along c. Depending on the polarisation, it reflects 52% across c and 42% along c, a contrast of 10 points.", "Between 0.5 and 5 eV, a small sphere of it in water absorbs with its most prominent peak at 1.84 eV, where its cross-section for each volume is 12 μm² per μm³ and ε is 3.5 + 12i for the polarisation that absorbs most. By 5 eV that cross-section has risen further, to 63. The sphere's plasmon needs ε₁ near −3.5 and a small ε₂.", "From 2.13 eV to 3.69 eV, ε₁ is negative for one polarisation and positive for another, and that is the widest of several such stretches. But to count as hyperbolic it has to be larger in size than ε₂ in both, and no such range is 0.05 eV wide. Within that stretch it comes nearest at 2.57 eV, where ε is −3.7 + 14i across c and 3.1 + 11i along c.", "The remaining notes are on the crystal's structure and ground state.", "The crystal lies 16 meV per atom above another structure of this formula, one built by analogy with a form of LaPd₃Ge, in space group Cmcm."]}, "run_times": {"this_property": ["r²SCAN single point with independent-particle optics (5 atoms, 800 k-points, 400-point k-mesh for the optics, 97 bands, k·p interpolation between the k-points): 69 s on 4 vCPUs (Intel Xeon)."]}}